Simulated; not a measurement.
{"series": "Hhfac* → hfac* + H* (Hhfac is hexafluoroacetylacetone (enol), C5H2O2F6) (hfac is hexafluoroacetylacetonate, C5HO2F6), on the clean faces of conductors", "what_changes": "the face", "about": "These values are gathered from the members' own records, and the series may have further members that aren't given here. A pair of members is compared in the methods that have both. The methods disagree on it if two put it in opposite orders, each by more than any stated margin, and it's otherwise too close to tell if one is within that margin. Signs are counted likewise. A percentage is null where the mean size is within the margin. Agreement between methods doesn't show that they're right.", "quantities": [{"quantity": "the reaction's energy, in eV", "methods_and_checks": ["Plane-wave PAW DFT. rev-vdW-DF2 made the structures and vibrations, from starts that learned potentials proposed, and r²SCAN+rVV10, optB88-vdW and RPBE are single points on those structures. optB88-vdW is close kin to rev-vdW-DF2, so their agreement shows little, and RPBE has no dispersion, so it binds large fragments too weakly. A star marks what is adsorbed. Each fragment is alone in its cell on a clean face, where a film that grows is crowded and rough. Energies are electronic, with no zero-point energy unless they say so. Against 9 binding energies of H, O and small molecules on Ru, Rh and Ir, derived from measurements, the mean absolute error was 0.33 eV (29% of the mean size) in rev-vdW-DF2, 0.49 (43%) in r²SCAN+rVV10, 0.33 (29%) in optB88-vdW and 0.29 (25%) in RPBE. In rev-vdW-DF2, all of them were too strong. RPBE's error is mostly that of NH₃ and two alkanes, which it binds too weakly or not at all. In rev-vdW-DF2, 7 differences between them of over 0.2 eV (0.61 on average) were 25% off, and 100% had the right sign. So rev-vdW-DF2 missed our pass mark (0.2 eV and 25%, with differences under 50% off and 85% right in sign). Trends between faces are barely tested. No measured case had a halogen, a precursor or a large ligand, or was on Mo or a compound."], "members": [{"member": "Cu(111)", "rev-vdW-DF2": -0.1, "r²SCAN+rVV10": -0.54, "optB88-vdW": -0.1, "RPBE": 0.38}, {"member": "Ir(100)", "rev-vdW-DF2": -0.14, "r²SCAN+rVV10": -0.2, "optB88-vdW": -0.13, "RPBE": -0.18}, {"member": "Ir(111)", "rev-vdW-DF2": 0.03, "r²SCAN+rVV10": -0.03, "optB88-vdW": 0.02, "RPBE": 0.08}, {"member": "Ir(211)", "rev-vdW-DF2": -0.41, "r²SCAN+rVV10": -0.41, "optB88-vdW": -0.39, "RPBE": -0.55}, {"member": "Rh(100)", "rev-vdW-DF2": 0.01, "r²SCAN+rVV10": -0.05, "optB88-vdW": 0.0, "RPBE": -0.02}, {"member": "Rh(111)", "rev-vdW-DF2": -0.07, "r²SCAN+rVV10": -0.14, "optB88-vdW": -0.06, "RPBE": -0.01}, {"member": "Rh(211)", "rev-vdW-DF2": -0.15, "r²SCAN+rVV10": -0.26, "optB88-vdW": -0.12, "RPBE": 0.23}, {"member": "Ru(0001)", "rev-vdW-DF2": -0.47, "r²SCAN+rVV10": -0.55, "optB88-vdW": -0.43, "RPBE": -0.37}, {"member": "η₂-CuAl(001)", "rev-vdW-DF2": -0.3, "r²SCAN+rVV10": -0.17, "optB88-vdW": -0.48, "RPBE": -0.3}, {"member": "θ-CuAl₂(001)", "note": "hfac* moves an atom of the slab by 0.89 Å, so it doesn't simply lie on the face as that was cut.", "rev-vdW-DF2": -0.6, "r²SCAN+rVV10": -0.43, "optB88-vdW": -0.76, "RPBE": -0.57}, {"member": "θ-CuAl₂(101)", "note": "hfac* moves an atom of the slab by 0.81 Å, so it doesn't simply lie on the face as that was cut.", "rev-vdW-DF2": -0.6, "r²SCAN+rVV10": -0.6, "optB88-vdW": -0.68, "RPBE": -0.08}], "agreement": {"margin": 0.05, "all methods but RPBE": {"on_each_member's_sign": {"agree": 9, "disagree": 0, "too_close_to_tell": 2}, "on_each_pair's_order": {"agree": 36, "disagree": 7, "too_close_to_tell": 12}}, "all methods": {"on_each_member's_sign": {"agree": 6, "disagree": 2, "too_close_to_tell": 3}, "on_each_pair's_order": {"agree": 27, "disagree": 21, "too_close_to_tell": 7}}, "r²SCAN+rVV10 against rev-vdW-DF2": {"on_each_member's_sign": {"agree": 9, "disagree": 0, "too_close_to_tell": 2}, "on_each_pair's_order": {"agree": 39, "disagree": 5, "too_close_to_tell": 11}, "mean_difference": -0.0527, "mean_absolute_difference_as_percent_of_the_mean_size": 41.0, "mean_absolute_difference_in_changes_between_members_as_percent_of_their_mean_size": 58.0}, "optB88-vdW against rev-vdW-DF2": {"on_each_member's_sign": {"agree": 9, "disagree": 0, "too_close_to_tell": 2}, "on_each_pair's_order": {"agree": 46, "disagree": 1, "too_close_to_tell": 8}, "mean_difference": -0.03, "mean_absolute_difference_as_percent_of_the_mean_size": 19.1, "mean_absolute_difference_in_changes_between_members_as_percent_of_their_mean_size": 29.3}, "RPBE against rev-vdW-DF2": {"on_each_member's_sign": {"agree": 6, "disagree": 2, "too_close_to_tell": 3}, "on_each_pair's_order": {"agree": 37, "disagree": 10, "too_close_to_tell": 8}, "mean_difference": 0.128, "mean_absolute_difference_as_percent_of_the_mean_size": 63.5, "mean_absolute_difference_in_changes_between_members_as_percent_of_their_mean_size": 90.4}}}, {"quantity": "the barrier, as the rise from the reactants to the highest of them, the top and the products, in eV", "methods_and_checks": ["Plane-wave PAW DFT. rev-vdW-DF2 made the structures and vibrations, from starts that learned potentials proposed, and r²SCAN+rVV10, optB88-vdW and RPBE are single points on those structures. optB88-vdW is close kin to rev-vdW-DF2, so their agreement shows little, and RPBE has no dispersion, so it binds large fragments too weakly. A star marks what is adsorbed. Each fragment is alone in its cell on a clean face, where a film that grows is crowded and rough. Energies are electronic, with no zero-point energy unless they say so. Against 15 barriers of small molecules on Ru, Rh, Ir and NiAl, derived from measurements (three are those of functionals that match molecular beams, one of them RPBE), the mean absolute error was 0.41 eV (46% of the mean size) in rev-vdW-DF2, 0.50 (55%) in r²SCAN+rVV10, 0.35 (39%) in optB88-vdW and 0.16 (18%) in RPBE. On average rev-vdW-DF2 put the 7 from the gas 0.56 eV (77%) too low, the 5 splittings on the surface 0.29 eV (31%) too low and the 3 recombinations 0.28 eV (22%) too high. In rev-vdW-DF2, 29 differences between them of over 0.2 eV (0.87 on average) were 58% off, and 86% had the right sign. So rev-vdW-DF2 missed our pass mark (0.2 eV and 25%, with differences under 50% off and 85% right in sign). RPBE met it. Trends between faces are barely tested. No measured case had a halogen, a precursor or a large ligand, or was on Mo or a silicide."], "members": [{"member": "Cu(111)", "rev-vdW-DF2": 0.78, "r²SCAN+rVV10": 0.63, "optB88-vdW": 0.81, "RPBE": 1.06}, {"member": "Ir(100)", "rev-vdW-DF2": 0.85, "r²SCAN+rVV10": 0.89, "optB88-vdW": 0.87, "RPBE": 0.83}, {"member": "Ir(111)", "rev-vdW-DF2": 0.7, "r²SCAN+rVV10": 0.82, "optB88-vdW": 0.69, "RPBE": 0.6}, {"member": "Ir(211)", "rev-vdW-DF2": 0.78, "r²SCAN+rVV10": 0.86, "optB88-vdW": 0.83, "RPBE": 1.07}, {"member": "Rh(100)", "rev-vdW-DF2": 0.91, "r²SCAN+rVV10": 0.95, "optB88-vdW": 0.93, "RPBE": 0.91}, {"member": "Rh(111)", "rev-vdW-DF2": 0.86, "r²SCAN+rVV10": 0.89, "optB88-vdW": 0.9, "RPBE": 0.92}, {"member": "Rh(211)", "rev-vdW-DF2": 0.89, "r²SCAN+rVV10": 0.97, "optB88-vdW": 0.91, "RPBE": 1.03}, {"member": "Ru(0001)", "rev-vdW-DF2": 0.73, "r²SCAN+rVV10": 0.79, "optB88-vdW": 0.78, "RPBE": 0.79}, {"member": "η₂-CuAl(001)", "note": "The top moves an atom of the slab by 1.01 Å, so it doesn't simply lie on the face as that was cut.", "rev-vdW-DF2": 0.68, "r²SCAN+rVV10": 0.78, "optB88-vdW": 0.64, "RPBE": 0.88}, {"member": "θ-CuAl₂(001)", "note": "hfac* moves an atom of the slab by 0.89 Å, so it doesn't simply lie on the face as that was cut.", "rev-vdW-DF2": 0.75, "r²SCAN+rVV10": 0.69, "optB88-vdW": 0.82, "RPBE": 0.67}, {"member": "θ-CuAl₂(101)", "note": "hfac* moves an atom of the slab by 0.81 Å, so it doesn't simply lie on the face as that was cut. The top moves an atom of the slab by 0.86 Å, so it doesn't simply lie on the face as that was cut.", "rev-vdW-DF2": 0.71, "r²SCAN+rVV10": 1.05, "optB88-vdW": 0.7, "RPBE": 0.96}], "agreement": {"margin": 0.05, "all methods but RPBE": {"on_each_member's_sign": {"agree": 11, "disagree": 0}, "on_each_pair's_order": {"agree": 23, "disagree": 12, "too_close_to_tell": 20}}, "all methods": {"on_each_member's_sign": {"agree": 11, "disagree": 0}, "on_each_pair's_order": {"agree": 13, "disagree": 21, "too_close_to_tell": 21}}, "r²SCAN+rVV10 against rev-vdW-DF2": {"on_each_member's_sign": {"agree": 11, "disagree": 0}, "on_each_pair's_order": {"agree": 24, "disagree": 9, "too_close_to_tell": 22}, "mean_difference": 0.0618, "mean_absolute_difference_as_percent_of_the_mean_size": 12.7, "mean_absolute_difference_in_changes_between_members_as_percent_of_their_mean_size": 133.1}, "optB88-vdW against rev-vdW-DF2": {"on_each_member's_sign": {"agree": 11, "disagree": 0}, "on_each_pair's_order": {"agree": 34, "disagree": 0, "too_close_to_tell": 21}, "mean_difference": 0.0218, "mean_absolute_difference_as_percent_of_the_mean_size": 4.2, "mean_absolute_difference_in_changes_between_members_as_percent_of_their_mean_size": 38.8}, "RPBE against rev-vdW-DF2": {"on_each_member's_sign": {"agree": 11, "disagree": 0}, "on_each_pair's_order": {"agree": 20, "disagree": 8, "too_close_to_tell": 27}, "mean_difference": 0.0982, "mean_absolute_difference_as_percent_of_the_mean_size": 17.1, "mean_absolute_difference_in_changes_between_members_as_percent_of_their_mean_size": 177.9}}}]}